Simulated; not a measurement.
{"formula": "La7In", "space_group": "Fm-3m", "property": "relaxed structure and formation energy", "method": {"name": "r²SCAN", "program": "dft", "known_error": "On alloys and other crystals with few anions or none in our tests, it missed measured formation enthalpies by 0.05 eV per atom and volumes by 1.5% on average. Its competing phases and elements may have used any of our builds. Put on one zero, their energies agreed within 0.13 meV per atom in nine of ten, but about one magnetic run in fifty ended in another state."}, "notes": ["A learned potential took the relaxation's first steps, and DFT finished it. No distortion of lower symmetry was looked for, except any that an order of spins or orbitals brings, so the crystal may be unstable against one.", "The hull is built from a list of measured and predicted phases of these elements, in the same method. Most of those were relaxed by a learned potential and then loosely by DFT, which in a few left the potential's cell as it was.", "The states at the Fermi level are averaged over about 0.1 eV.", "A label such as La1 counts that element's sites, in the structure's order.", "The formation energy is relative to double hcp La and tetragonal In.", "Our list of phases has no other structure of this formula, so none was compared."], "values": {"formation_energy_eV_per_atom": -0.148, "energy_above_hull_meV_per_atom": 47, "cohesive_energy_eV_per_atom": 3.89, "band_gap_eV": 0.0, "states_at_fermi_level_per_eV_per_atom": 1.2, "unenhanced_sommerfeld_coefficient_mJ_per_K2_per_mol_of_atoms": 2.83, "density_g_per_cm3": 6.61, "volume_Å3_per_atom": 34.13, "magnetic_order": "none", "dimensions_of_bonding": 3, "is_polar": false, "nearest_neighbours_Å": {"La–In": 3.64, "La–La": 3.64}, "neighbours": {"La1": "12 La at 3.64 Å [cuboctahedron]", "La2": "10 La at 3.64 Å and 2 In at 3.64 Å [cuboctahedron]", "In": "12 La at 3.64 Å [cuboctahedron]"}, "lowest_mixture_of_other_formulas": [{"formula": "La3In", "space_group": "P6_3/mmc", "share_of_atoms": 0.5, "formation_energy_eV_per_atom": -0.392, "structure_is_by_analogy": true}, {"formula": "La", "share_of_atoms": 0.5}], "energy_above_that_mixture_meV_per_atom": 47}, "structure": {"cell": {"a": 10.298}, "sites": [["La", "4a", 0, 0, 0], ["La", "24d", 0, 0.25, 0.25], ["In", "4b", 0.5, 0.5, 0.5]], "relaxed_in": "r²SCAN", "before_relaxation": {"source": "a calculated one from the Alexandria database", "space_group": "Fm-3m", "cell": {"a": 10.284}, "sites": [["La", "4a", 0, 0, 0], ["La", "24d", 0, 0.25, 0.25], ["In", "4b", 0.5, 0.5, 0.5]]}}, "notes_on_the_results": {"notes": ["The La₃In in the mixture lies 6 meV per atom below a measured form, which is in space group Pm-3m (COD 1538828).", "The relaxed crystal is itself among the listed phases, one from Alexandria.", "No lower state came from starting with parallel or opposed spins."]}, "run_times": {"relaxation_and_ground_state": ["The learned potential PET-MAD, first guess at the structure, which DFT may not use (8 atoms): 8 s on 4 vCPUs (AMD EPYC).", "r²SCAN single point, 15 runs (8 atoms): from 6 s (5×5×5 k-mesh, light settings) to 18 s (5×5×5 k-mesh, spin-polarised, light settings) on 4 vCPUs (AMD EPYC), summing to 3.4 min.", "r²SCAN single point, 2 runs (16 atoms, 64 k-points, spin-polarised, light settings): 19 to 20 s each on 16 vCPUs (AMD EPYC).", "r²SCAN relaxation (8 atoms, 5×5×5 k-mesh, 4 steps): 14 s on 4 vCPUs (AMD EPYC).", "r²SCAN single point with band energies (8 atoms, 6×6×6 k-mesh, bands at 47 k-points): 18 s on 4 vCPUs (AMD EPYC).", "Together these used 27 vCPU-minutes."]}}